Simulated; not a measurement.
{"formula": "ZnGeP2", "space_group": "I-42d", "property": "point defect", "of": {"defect": "P vacancy"}, "method": {"name": "HSE06 supercell at one k-point, with the atoms held where r²SCAN left them after a search in PBEsol, and corrected for its size", "program": "VASP 6.6.1, with our DFT code for the band gap and the permittivities, and pydefect 0.10.1 for the correction", "known_error": "Seven anion vacancies' levels were 0.5 eV from measured ones on average."}, "notes": ["Charges from +3 to −1 were calculated, in a supercell of 48 atoms whose images lie 10.1 Å apart. There, at one mean-value k-point, away from Γ, VASP relaxed twelve defect structures with PBEsol, and then, with r²SCAN, the best at each charge that the defect held. A relaxation stops, often at its first step in the second functional, once it is predicted to gain under 4 meV more in the first or 8 meV in the second, and that gain is counted. One that runs out of steps may have up to 50 meV left. The size correction (after Kumagai and Oba) uses a static permittivity of 12.1 to 12.4 by axis.", "The remaining notes are on the crystal's structure and ground state.", "The gap in r²SCAN is typically 20 to 30% too narrow, by our tests."], "caution": "The crystal's structure or ground state is in some doubt; see the notes after the results.", "values": {"host_band_gap_eV": 1.89, "stable_charges": [1, 0, -1], "transition_levels": [{"charges": "+1/0", "above_valence_band_eV": 0.51, "below_conduction_band_eV": 1.38}, {"charges": "0/-1", "above_valence_band_eV": 0.89, "below_conduction_band_eV": 1.0}]}, "structure": {"cell": {"a": 5.447, "c": 10.73}, "sites": [["Zn", "4a", 0, 0, 0], ["Ge", "4b", 0, 0, 0.5], ["P", "8d", 0.2542, 0.25, 0.125]], "relaxed_in": "r²SCAN", "starting_structure": "a measured one from the Crystallography Open Database"}, "ground_state": {"method": "r²SCAN", "program": "our DFT code", "energy_above_hull_meV_per_atom": 0, "magnetic_order": "none"}, "notes_on_the_results": {"notes": ["VASP then ran HSE06 on three of the defect's structures and on the perfect cell, with the atoms held. Those are the states that were stable in r²SCAN or might become so, and the hybrid hasn't tested any other charge. The valence-band top is the perfect cell's highest level, moved by r²SCAN's step from its k-point to the true top, and the gap of 1.9 eV is HSE06's by our DFT code.", "As the Fermi level rises through the gap, the defect's charge goes from +1 to 0, then −1. (+1/0) lies 0.51 eV above the valence-band top and 1.38 eV below the conduction-band bottom. (0/−1) lies 0.89 eV above the valence-band top and 1.00 eV below the conduction-band bottom.", "Counting from the valence-band top, the study from r²SCAN's energies, in the same gap, has (+1/0) at 0.50 eV; (0/−1) at 0.90 eV. Not all of that study's levels are settled.", "At a charge of +1, its 2 nearest Ge (at first 2.33 Å away) move about 0.2 Å inwards, and its 2 nearest Zn (at first 2.36 Å away) move about 0.35 Å outwards. At a charge of 0, with one unpaired electron and 46% of the atoms' spin on two Ge, its 2 nearest Ge (at first 2.33 Å away) move about 0.25 Å inwards, and its 2 nearest Zn (at first 2.36 Å away) move about 0.35 Å outwards. At a charge of −1, its 2 nearest Ge (at first 2.33 Å away) move about 0.35 Å inwards, and its 2 nearest Zn (at first 2.36 Å away) move about 0.25 Å outwards.", "The remaining notes are on the crystal's structure and ground state.", "Learned potentials relaxed some other structures of this formula and put them higher, and DFT didn't calculate them, so one may still be lower."]}, "run_times": {"this_property": ["Our DFT code, r²SCAN single point (8 atoms, 75 k-points): 3 s on 4 vCPUs (AMD EPYC).", "Our DFT code, HSE06 single point with band energies (8 atoms, 5×5×5 k-mesh, bands at 3 k-points): 34 s on 16 vCPUs (AMD EPYC).", "Our DFT code, r²SCAN single point with band energies (8 atoms, 147 k-points, bands at 4 k-points): 4 s on 4 vCPUs (AMD EPYC).", "Our DFT code, r²SCAN DFPT Γ-point phonons, permittivity and Born charges with their ground state (8 atoms, 5×5×5 k-mesh, 6×6×6 k-mesh for the field's response in a reduced basis): 2.2 min on 16 vCPUs (Intel Xeon).", "pydefect, finite-size charge corrections, 13 runs: 1 to 3 s each on 4 vCPUs, summing to 25 s.", "Its runs, timed or not, include those on the perfect crystal, and the semilocal search for the defect's structures."]}}